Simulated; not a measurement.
{"formula": "CoAl3O6", "space_group": "R3", "property": "lattice thermal conductivity", "of": {"temperature_K": 300}, "method": {"name": "the phonons' Boltzmann equation with three-phonon, four-phonon and isotope scattering, and wave-like tunnelling between branches, on forces from r²SCAN+U", "program": "The DFT code, phono3py 4.13 and FourPhonon 1.3, with our own scripts for the force constants", "known_error": "In our test of r²SCAN near 300 K on 44 crystals that are bonded in three dimensions, it lay typically 13% above single crystals' measured values and 50% above polycrystals', and one in ten was off by a factor of 2."}, "notes": ["The conductivity is a mean over directions, for the perfect lattice as it is at 0 K, whether or not that survives to this temperature.", "The force constants were fitted to the forces in 142 randomly displaced supercells, with Born charges found by perturbation theory with r²SCAN+U.", "The strongest bonds set the cubic forces' share, which says little of a loosely held atom.", "The carriers' medians are weighted by the heat that each mode carries, and that of the free path needn't be the product of the other two. These medians follow whichever modes still carry the heat, so more scattering can raise them.", "Branches are counted from the lowest at each wavevector.", "The phonons' mesh has 1,089 wavevectors, and a listed mode's share of the heat is that of all its equivalent wavevectors together. The modes nearest Γ also stand for the longer waves that the mesh misses, so their shares, and those of the lowest frequencies, depend on the mesh.", "Tunnelling between branches is in the conductivity, and is left out of the shares of the heat and of the medians.", "The grains' walls are taken to scatter every phonon.", "The crystal is taken as perfectly ordered, and any mixing of its elements on one kind of site, as in a solid solution, would usually lower the conductivity, and greatly if their masses differ widely.", "An element's sites are numbered in the order in which the structure lists them.", "Wavevectors q are in the reciprocal axes of the conventional cell.", "The remaining notes are on the crystal's structure and ground state.", "In a compound of low-spin Fe, Co or Ni without moments, the gap in r²SCAN+U can be too wide as well as too narrow."], "structure": {"cell": {"a": 4.764, "c": 12.998}, "sites": [["Co", "3a", 0, 0, 0], ["Al", "3a", 0, 0, 0.199], ["Al", "3a", 0, 0, 0.4934], ["Al", "3a", 0, 0, 0.6947], ["O", "9b", 0.0267, 0.6692, 0.7626], ["O", "9b", 0.0315, 0.3612, 0.2616]], "relaxed_in": "r²SCAN+U (U = 2.3 eV on Co)", "starting_structure": "a calculated one, made by putting other elements into a structure from the Materials Project or the Crystallography Open Database and relaxing it with the learned potential PET-OMat"}, "values": {"conductivity_W_per_m_K": 36, "conductivity_by_axis_W_per_m_K": {"a": 36, "b": 36, "c": 38}, "isotopically_pure_conductivity_W_per_m_K": 36, "conductivity_in_100_nm_grains_W_per_m_K": 19, "frequency_below_which_heat_is_carried_in_100_nm_grains_cm-1": {"50%": 192, "90%": 389}, "percent_of_heat_by_the_lowest_three_branches_in_100_nm_grains": 77, "lattice_thermal_diffusivity_mm2_per_s": 12, "isochoric_heat_capacity_MJ_per_m3_K": 3.1, "heat_carriers": {"median_free_path_nm": 75, "median_speed_km_per_s": 5.7, "median_lifetime_ps": 12, "percent_of_heat_capacity_that_carries_half_the_heat": 1.2}, "frequency_below_which_heat_is_carried_cm-1": {"50%": 146, "90%": 303}, "percent_of_heat_by_frequency_cm-1": {"0 to 50": 6, "50 to 100": 27, "100 to 150": 19, "150 to 200": 19, "200 to 250": 13, "250 to 300": 5, "300 to 350": 2, "350 to 400": 3, "over 400": 5}, "percent_of_heat_by_branch": {"1": 22, "2": 35, "3": 30, "4": 2, "5": 1, "6": 1, "7 to 30": 8}, "modes_that_carry_the_most_heat": [{"branch": 3, "at": "q = (1/11, 0, 0)", "equivalent_wavevectors": 6, "frequency_cm-1": 75, "speed_km_per_s": 10, "lifetime_ps": 58, "percent_of_heat": 7.1}, {"branch": 3, "at": "q = (0, 0, 1/3)", "equivalent_wavevectors": 2, "frequency_cm-1": 86, "speed_km_per_s": 9.9, "lifetime_ps": 72, "percent_of_heat": 3.8}, {"branch": 2, "at": "q = (1/11, 0, 0)", "equivalent_wavevectors": 6, "frequency_cm-1": 46, "speed_km_per_s": 6.2, "lifetime_ps": 72, "percent_of_heat": 3.4}, {"branch": 2, "at": "q = (1/11, 0, 1/3)", "equivalent_wavevectors": 6, "frequency_cm-1": 69, "speed_km_per_s": 6.1, "lifetime_ps": 73, "percent_of_heat": 3.3}, {"branch": 2, "at": "q = (0, 1/11, 1/3)", "equivalent_wavevectors": 6, "frequency_cm-1": 70, "speed_km_per_s": 6.1, "lifetime_ps": 52, "percent_of_heat": 2.4}, {"branch": 1, "at": "q = (1/11, 0, 0)", "equivalent_wavevectors": 6, "frequency_cm-1": 42, "speed_km_per_s": 5.7, "lifetime_ps": 57, "percent_of_heat": 2.2}, {"branch": 1, "at": "q = (0, 1/11, 1/3)", "equivalent_wavevectors": 6, "frequency_cm-1": 66, "speed_km_per_s": 5.9, "lifetime_ps": 50, "percent_of_heat": 2.1}, {"branch": 3, "at": "q = (1/11, 0, 1/3)", "equivalent_wavevectors": 6, "frequency_cm-1": 113, "speed_km_per_s": 9.7, "lifetime_ps": 17, "percent_of_heat": 1.9}], "heat_capacity_weighted_anharmonic_linewidth_percent_of_frequency": 0.57, "cubic_forces_at_classical_thermal_displacements_percent_of_harmonic": 11, "four_phonon_percent_of_heat_carrying_phonons_scattering": 2, "tunnelling_percent_of_conductivity": 1}, "ground_state": {"method": "r²SCAN+U", "program": "dft", "energy_above_hull_meV_per_atom": 23, "magnetic_order": "none"}, "notes_on_the_results": {"notes": ["The conductivity would be 2% higher without four-phonon scattering, and unchanged in the relaxation-time approximation.", "Our own correction for the longest sound waves, which phono3py's mesh samples poorly, gives 13% of the conductivity.", "By the fitted force constants, the lowest optical mode at Γ is 312 cm⁻¹, moving the atoms mostly along c, with 73% of its kinetic energy on Al (31% on Al2 and 27% on Al3) and 24% on Co; and the lowest mode of the waves that double the cell, at q = (0, 0, 3/2), is 199 cm⁻¹, moving the atoms mostly perpendicular to c, with 44% of its kinetic energy on Co, 32% on O (19% on O1 and 14% on O2) and 23% on Al (19% on Al3). A mode can be low because its atoms are heavy, so these shares needn't show which atom is held most loosely.", "A separate calculation of its harmonic spectrum, by frozen waves, found no imaginary mode at its own wavevectors."]}, "run_times": {"this_property": ["Drawing of randomly displaced supercells: 1 s on 4 vCPUs (AMD EPYC).", "r²SCAN+U single point, 144 runs: from 7 s (30 atoms, 9 k-points) to 24 s (50 atoms, 12 k-points) on 4 vCPUs (AMD EPYC), summing to 36 min.", "r²SCAN+U single point, 2 runs (50 atoms, 16 k-points): 9 to 10 s each on 16 vCPUs (AMD EPYC).", "r²SCAN+U DFPT permittivity and Born charges with their ground state (10 atoms, 100 k-points, further k-points of its own for the field's response): 11 s on 16 vCPUs (AMD EPYC).", "phono3py and FourPhonon, phonon Boltzmann transport with three-phonon scattering and randomly sampled four-phonon processes, after a fit of force constants to given forces (10 atoms, 1,089 three-phonon q-points): 5.3 min on 16 vCPUs (AMD EPYC).", "Together these used 4.0 vCPU-hours."]}}